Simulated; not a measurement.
{"formula": "Na3NdEr2Te6", "space_group": "C2/m", "property": "refractive index and optical absorption", "method": {"name": "r²SCAN+rVV10 by independent particles, moved to HSE06's gap, without excitons, local fields, phonons or spin–orbit coupling", "program": "our DFT code", "known_error": "We have no test with 4f electrons held in the core, and in our tests on 54 other crystals with direct gaps over 1.2 eV, it missed the refractive index measured below the gap by 3% on average."}, "notes": ["If p, d or f levels of Te form a band edge, spin–orbit coupling mixes them, which can brighten a weak or forbidden transition, though not one that parity forbids. The 4f electrons of Nd and Er are held in the core, so every transition from or to them is missing, and the real crystal can absorb light below these onsets.", "The onsets share the error of HSE06's gap. In our tests on six semiconductors with 4f electrons in the core, HSE06's gap was narrower than the measured one, mostly an edge of absorption, by 0.35 eV on average and by up to 0.6.", "Coordinates of k are in the reciprocal axes of the conventional cell.", "The remaining notes are on the crystal's structure and ground state.", "Nd and Er are calculated as trivalent, with their 4f electrons held in the core, so those moments and levels are left out. Their PAW files are pslibrary's, regenerated with an added f projector that was set by agreement with VASP.", "The gap in r²SCAN+rVV10 is typically 20 to 30% too narrow, by our tests.", "With spin–orbit coupling a gap in r²SCAN+rVV10 is usually too narrow, so it needn't be nearer the real one than the gap without.", "The ground state's values with spin–orbit coupling are our DFT code's without it, plus the changes that VASP finds in r²SCAN, since our DFT code can't add it with our PAW files that hold 4f electrons in the core."], "caution": "Some of these results are doubtful; see the notes after them.", "values": {"refractive_index_at_long_wavelengths": 2.62, "electronic_permittivity": 6.88, "refractive_index_at_589_nm": 2.96, "refractive_index_at_589_nm_by_polarisation": {"perpendicular to the ab plane": 2.74, "along b": 3.06, "along a": 3.07}, "birefringence_at_long_wavelengths": 0.177, "birefringence_at_589_nm": 0.324, "abbe_number": null, "onset_of_direct_absorption_at_1_per_μm_eV": 2.82, "onset_above_band_gap_eV": 1.05, "onset_of_direct_absorption_at_10_per_μm_eV": 2.91, "direct_absorption_at_589_nm_per_μm": 0, "efficiency_of_an_ideal_solar_cell_0.5_μm_thick_by_direct_absorption_percent": 4.6}, "structure": {"cell": {"a": 7.638, "b": 13.233, "c": 7.852, "beta": 108.95}, "sites": [["Na", "2a", 0, 0, 0], ["Na", "4g", 0, 0.3368, 0], ["Nd", "2d", 0, 0.5, 0.5], ["Er", "4h", 0, 0.1672, 0.5], ["Te", "4i", 0.2353, 0, 0.736], ["Te", "8j", 0.2506, 0.3285, 0.7365]], "relaxed_in": "r²SCAN+rVV10", "starting_structure": "a calculated one from the Alexandria database"}, "ground_state": {"method": "r²SCAN+rVV10", "program": "our DFT code", "energy_above_hull_meV_per_atom": 3, "magnetic_order_without_4f_moments": "none"}, "notes_on_the_results": {"notes": ["Every transition is moved up by 0.37 eV, which makes the least direct gap 2.41 eV, as in HSE06. The band gap in HSE06 is 1.77 eV, and without phonons nothing is absorbed between the two.", "The transition across r²SCAN+rVV10's least direct gap, at a point near k = (0, 0.8, 0), is forbidden or nearly so: its Kane energy 2|p|²/m is under 0.01 eV. The first transition at that point whose mean Kane energy is 1 eV or more lies 0.69 eV higher.", "Direct absorption that is under 1 per μm, but can still matter in a thick piece, begins at the least direct gap of 2.41 eV.", "The polarisations' onsets lie close together: their spread, from where one reaches 1 per μm to where all do, is 0.08 eV.", "Up to 9 eV, the mean ε₂, smoothed by 0.1 eV, has peaks of 15 at 3.1 eV and 12 at 5.4 eV.", "The mean index rises by 0.4304 from 656 to 486 nm, for an Abbe number of 4.6, which doesn't count, since the crystal absorbs at or near those wavelengths.", "Sunlight (AM1.5G) offers 20.5 mA/cm² above the band gap of 1.77 eV, of which a film 500 nm thick on a mirror, with no reflection at its front, absorbs 3.5 by direct transitions. With only the radiative loss of a perfect absorber with that gap, a film's efficiency would be 4.6%. With so indirect a gap a real film also absorbs with a phonon's help, as silicon does, and could be far more efficient.", "Spin–orbit coupling, which is left out, narrows the least direct gap by an estimated 0.13 eV, and may move the onsets by as much. A solar cell's efficiency could be far from this one.", "The remaining notes are on the crystal's structure and ground state.", "The ground state's band edges weren't searched for again with spin–orbit coupling, so its gap with that may be too wide."]}, "run_times": {"this_property": ["Our DFT code, HSE06 single point with band energies (12 atoms, 36 k-points, bands at 4 k-points): 3.0 min on 16 vCPUs (Intel Xeon).", "Our DFT code, r²SCAN+rVV10 single point with independent-particle optics (12 atoms, 45 k-points, 159 bands, k·p interpolation between the k-points): 65 s on 4 vCPUs (AMD EPYC).", "Our DFT code, r²SCAN+rVV10 single point with independent-particle optics (12 atoms, 45 k-points, 1 k-point for the optics, 39 empty bands): 22 s on 4 vCPUs (AMD EPYC).", "Together these used 54 vCPU-minutes."]}}